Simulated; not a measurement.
{"material": "amorphous As₃₃Te₅₇S₁₀", "family": "selector and phase-change alloys", "design": {"base": "Te", "second": "S", "second_percent": 10, "third": "As", "third_percent": 33, "fourth": null, "fourth_percent": 0}, "nominal_atomic_percent": {"As": 33.0, "S": 10.0, "Te": 57.0}, "method": "One cell of this glass, which learned potentials quenched from the melt and DFT then relaxed. One cell's values scatter about the glass's. The melts were cooled under a load, which was chosen to bring six trial glasses near their measured densities. So fast a quench leaves more disorder than a real glass has, and the composition may really crystallise or unmix. VASP then calculated the cells in r²SCAN+rVV10 at one k-point, without spin. A cell counts as relaxed if no force is over 0.15 eV/Å. A learned potential proposes how the ions follow a strain or a field, and directions in which it slides are pinned. That can leave one cell's modulus a fifth too high. The moduli are Voigt's averages, an upper bound. Neighbours are counted within 0.4 Å of the sum of their covalent radii but not across four-membered rings, and their means are over the atoms. The mean bond length averages each kind of bond's median. The formation energy is from the elements' crystals and molecules, whose runs had their own cutoff and k-meshes, with no correction. The electrons' responses are plain r²SCAN's. The spectrum is of independent electrons on a finer mesh, with the empty bands raised by HSE06's shift. Tauc's line is fitted where α is 100,000 to 400,000 per cm. The index is at 1550 nm, from that spectrum alone. The index leaves out the defects' absorption, below the Tauc gap or under 0.25 eV in r²SCAN. A nearly gapless cell's index can be a fifth from the others'.", "check_against_measurements": {"summary": "Against measurements on chalcogenide films and glasses, this method's mean error, and its root-mean-square error in a change, were: density 3% low and 4% (32 cases, and 1 with no value); Young's modulus 14% low and 20% (32 cases); index 7% high and 11% (18 cases); dielectric constant κ 4% high and 24% (8 cases, and 2 with no value); Tauc gap 22% low and 29% (27 cases). Over amorphous materials of all sorts, they were 1% high and 2% for 50 bond lengths, and 1% high and 13% for 53 coordination numbers. Between like materials the Tauc gap did no better than predicting no change. There were too few cases to judge dielectric constant κ. No formation energy or thermal conductivity was compared.", "properties": {"density": {"bar": "met", "least_change_taken_as_resolved": "10%"}, "Young's modulus": {"bar": "missed, with an error in a change of 20%, against a bar of 13% and 44% for predicting no change", "least_change_taken_as_resolved": "22%"}, "refractive index": {"bar": "missed, with an error in a change of 11%, against a bar of 3.5% and 22% for predicting no change", "least_change_taken_as_resolved": "13%"}, "mean bond length": {"bar": "missed, with an error in a change of 2.7% among films, against a bar of 2% and 22% for predicting no change", "least_change_taken_as_resolved": "4%"}, "mean coordination number": {"bar": "missed, with an error in a change of 13% (15% among films), against a bar of 10% and 69% for predicting no change", "least_change_taken_as_resolved": "17%"}}, "failed": {"Tauc gap, between like materials": "an error in a change of 29%, against a bar of 9% and 24% for predicting no change"}}, "atoms_in_the_cell": {"As": 34, "S": 10, "Te": 58}, "density_g_per_cm3": 5.287, "youngs_modulus_gpa": 19.783, "mean_coordination": 2.451, "mean_bond_length_angstrom": 2.644, "formation_energy_ev_per_atom": 0.083, "bulk_modulus_gpa": 17.559, "shear_modulus_gpa": 7.538, "failures": [], "structure_from_the_learned_potential": {"cubic_cell_side_angstrom": 14.648, "positions_angstrom": {"As": [[0.658, 12.23, 13.022], [4.529, 4.045, 7.463], [8.104, 2.299, 14.165], [13.392, 12.959, 3.421], [12.3, 3.255, 4.058], [5.566, 4.559, 3.687], [5.645, 12.289, 9.995], [2.86, 9.61, 3.173], [14.301, 5.665, 9.64], [9.708, 1.994, 5.91], [5.974, 6.903, 3.007], [11.864, 5.687, 4.209], [13.997, 11.608, 9.062], [2.759, 7.258, 3.962], [7.736, 13.575, 9.928], [2.752, 3.618, 5.831], [14.205, 4.85, 7.271], [12.957, 9.808, 13.311], [8.735, 4.169, 11.131], [0.471, 13.844, 6.305], [2.164, 11.042, 14.597], [8.695, 12.123, 8.116], [0.425, 1.334, 3.615], [6.4, 4.766, 6.009], [13.152, 12.063, 14.325], [5.655, 12.417, 0.565], [7.428, 2.134, 11.799], [4.346, 13.068, 12.032], [10.311, 13.383, 5.554], [6.98, 5.367, 9.66], [11.661, 3.906, 9.585], [8.182, 9.011, 9.893], [12.791, 7.88, 7.108], [13.933, 9.201, 5.329]], "S": [[13.663, 0.711, 5.493], [8.106, 12.991, 6.122], [13.427, 12.507, 7.052], [9.577, 3.097, 9.24], [0.179, 10.206, 12.058], [6.039, 13.729, 13.368], [0.835, 12.834, 4.269], [14.523, 3.523, 3.719], [10.026, 0.526, 4.206], [12.124, 4.023, 7.314]], "Te": [[11.78, 9.518, 3.798], [10.918, 6.478, 10.009], [8.549, 7.433, 2.904], [2.982, 10.451, 9.304], [6.497, 1.07, 8.438], [11.607, 3.159, 1.49], [7.459, 9.23, 0.372], [11.076, 10.397, 11.619], [7.7, 3.304, 2.826], [6.978, 10.129, 7.831], [1.147, 2.759, 7.767], [5.367, 10.276, 3.488], [2.883, 2.305, 2.294], [11.255, 3.207, 12.688], [6.288, 7.518, 10.998], [11.738, 5.97, 1.571], [6.975, 14.012, 2.283], [5.744, 7.427, 6.007], [9.686, 9.175, 5.69], [10.64, 0.322, 7.703], [3.621, 6.485, 7.759], [9.609, 11.141, 0.612], [4.055, 10.516, 12.802], [9.563, 7.887, 13.5], [5.258, 3.652, 12.064], [2.585, 10.555, 6.573], [12.402, 12.967, 10.749], [8.38, 5.411, 14.211], [2.886, 6.85, 11.949], [2.129, 0.901, 13.378], [9.272, 14.618, 14.533], [1.583, 12.907, 9.703], [0.105, 7.206, 3.828], [4.077, 14.349, 8.167], [7.64, 11.191, 11.527], [14.121, 10.955, 1.839], [2.154, 4.832, 9.974], [5.863, 1.959, 0.865], [8.786, 6.507, 8.115], [3.196, 13.081, 1.268], [13.51, 0.325, 1.658], [2.933, 7.708, 1.351], [4.63, 12.125, 5.532], [13.944, 0.821, 10.118], [7.008, 1.727, 5.71], [8.749, 11.838, 3.111], [11.216, 9.826, 7.922], [0.043, 8.162, 8.892], [2.985, 4.324, 0.163], [0.338, 6.795, 12.98], [3.67, 1.521, 11.2], [14.319, 2.124, 12.556], [3.46, 1.251, 5.02], [5.88, 6.48, 0.239], [9.298, 5.29, 4.688], [11.932, 6.139, 12.915], [0.285, 4.695, 0.24], [10.377, 0.543, 12.048]]}}, "structure_relaxed_by_dft": {"cubic_cell_side_angstrom": 14.775, "positions_angstrom": {"As": [[0.685, 12.456, 12.963], [4.529, 4.097, 7.446], [8.356, 2.385, 14.475], [13.356, 12.885, 3.306], [12.331, 3.265, 3.975], [5.726, 4.767, 3.649], [5.782, 12.243, 10.183], [3.055, 9.69, 3.178], [14.296, 5.486, 9.748], [9.867, 1.974, 6.019], [6.157, 7.085, 2.808], [12.055, 5.744, 3.915], [14.041, 11.711, 9.246], [3.122, 7.346, 3.943], [7.684, 13.781, 9.878], [2.771, 3.538, 5.777], [14.317, 4.675, 7.377], [13.195, 9.93, 13.299], [8.828, 4.209, 11.26], [0.238, 13.826, 6.321], [2.204, 11.338, 14.645], [8.688, 12.212, 8.179], [0.257, 1.116, 3.749], [6.169, 5.392, 6.052], [13.352, 12.196, 14.328], [5.775, 12.615, 0.596], [7.559, 2.213, 12.123], [4.476, 13.186, 12.121], [10.345, 13.434, 5.614], [6.895, 5.278, 9.855], [11.639, 3.873, 9.547], [8.16, 8.992, 9.972], [12.995, 7.875, 7.241], [14.261, 9.195, 5.526]], "S": [[13.49, 0.5, 5.403], [8.134, 13.111, 6.176], [13.445, 12.409, 7.118], [9.556, 3.008, 9.386], [0.317, 10.377, 12.079], [6.081, 13.964, 13.538], [0.601, 12.75, 4.312], [14.59, 3.339, 3.777], [10.043, 0.483, 4.3], [12.237, 3.799, 7.359]], "Te": [[12.169, 9.456, 3.88], [10.887, 6.491, 9.771], [8.748, 7.699, 2.671], [2.848, 10.739, 9.137], [6.482, 1.094, 8.548], [11.671, 2.975, 1.41], [7.663, 9.443, 0.49], [11.313, 10.497, 11.588], [7.986, 3.524, 3.126], [7.042, 10.143, 7.849], [1.176, 2.547, 7.711], [5.563, 10.405, 3.569], [2.836, 1.832, 2.067], [11.335, 3.538, 12.897], [6.259, 7.507, 11.073], [11.806, 5.808, 1.275], [7.153, 14.189, 2.319], [4.78, 7.714, 6.107], [9.939, 9.32, 5.651], [10.693, 0.212, 7.804], [3.191, 6.266, 8.128], [9.997, 11.024, 1.005], [4.199, 10.724, 13.042], [9.669, 7.998, 13.416], [5.397, 3.771, 12.47], [2.613, 10.949, 6.414], [12.419, 13.112, 10.841], [8.384, 5.595, 14.287], [2.635, 6.535, 12.123], [2.182, 0.936, 13.148], [9.391, 14.743, 14.67], [1.435, 13.157, 9.673], [0.606, 7.005, 4.522], [4.022, 0.009, 7.753], [7.756, 11.16, 11.578], [14.355, 11.033, 1.7], [1.938, 4.466, 10.21], [6.133, 2.2, 1.083], [8.521, 6.31, 8.112], [3.303, 13.18, 1.432], [13.673, 0.221, 1.631], [3.123, 8.463, 0.877], [4.851, 12.338, 5.526], [13.967, 0.966, 10.073], [7.173, 2.064, 5.886], [8.78, 11.978, 3.282], [11.359, 9.815, 7.987], [14.748, 8.024, 9.188], [3.074, 4.459, 1.311], [0.353, 6.635, 13.609], [3.939, 1.789, 11.158], [14.552, 2.13, 12.525], [3.692, 1.177, 5.021], [5.833, 6.836, 0.177], [9.561, 5.598, 4.724], [11.934, 6.476, 12.489], [0.341, 4.683, 0.844], [10.52, 0.825, 12.264]]}}, "run_times": ["melt and quench on a learned NEP in LAMMPS, and an anneal on PET-MAD-S 1.6, 6 runs (98 to 102 atoms): 960 to 1,021 s each on 4 vCPUs (AMD EPYC).", "r²SCAN+rVV10 relaxation in VASP, 6 runs (98 to 102 atoms): 1,030 to 2,828 s each on 16 vCPUs (AMD EPYC, Intel Xeon).", "r²SCAN response to a field in VASP (98 atoms): 6,252 s on 16 vCPUs (AMD EPYC).", "r²SCAN+rVV10 elastic constants in VASP, 6 runs (98 to 102 atoms): 851 to 1,476 s each on 16 vCPUs (AMD EPYC, Intel Xeon).", "HSE06 levels in VASP, 4 runs (98 to 102 atoms): 198 to 253 s each on 16 vCPUs (AMD EPYC, Intel Xeon).", "r²SCAN optical spectrum in VASP, 4 runs (98 to 102 atoms): 707 to 824 s each on 16 vCPUs (AMD EPYC, Intel Xeon).", "r²SCAN response to a field in VASP, with no result, 3 runs: 128 to 12,545 s each on 16 vCPUs (AMD EPYC)."]}